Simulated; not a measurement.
{"formula": "La4RuAl", "space_group": "C2/c", "property": "electric field gradients and quadrupole couplings", "method": {"name": "r²SCAN", "program": "dft", "known_error": "In our tests on 74 crystals, none a known magnet or with a U, 83 quadrupole couplings lay typically 10% from the measured ones, but small ones can be far off, and in four salts with nearly degenerate d orbitals Fe's Mössbauer splittings were mostly 1.6 to 3 times too large."}, "notes": ["The gradients are for atoms at rest. Vzz is the tensor's principal value of largest size. A coupling is the size of eQVzz/h, for the isotope's tabulated quadrupole moment Q (Stone, IAEA, INDC(NDS)-0833, 2021). A site's number counts its element's sites in the structure's order.", "The gradients are those of the magnetic state, whose order, uneven filling of the orbitals or slight distortion can give a site a gradient or an asymmetry that the structure's symmetry forbids. Where it makes a site's atoms differ, the largest is given. An NQR line leaves out the hyperfine field of that order, which would split it."], "caution": "Some of these results are doubtful; see the notes after them.", "structure": {"cell": {"a": 9.05, "b": 13.113, "c": 6.428, "beta": 107.53}, "sites": [["La", "8f", 0.1156, 0.1613, 0.0377], ["La", "8f", 0.2023, 0.4144, 0.4048], ["Ru", "4e", 0, 0.9989, 0.25], ["Al", "4e", 0, 0.6221, 0.25]], "relaxed_in": "r²SCAN", "starting_structure": "a calculated one from the Alexandria database"}, "values": {"sites": {"La1": {"Vzz_1e21_V_per_m2": -11.3, "asymmetry": 0.28, "isotope": "139La", "quadrupole_coupling_size_MHz": 56.2, "highest_NQR_line_MHz": 11.9}, "La2": {"Vzz_1e21_V_per_m2": -9.28, "asymmetry": 0.79, "isotope": "139La", "quadrupole_coupling_size_MHz": 46.2, "highest_NQR_line_MHz": 9.25}, "Ru": {"Vzz_1e21_V_per_m2": 9.85, "asymmetry": 0.74, "isotope": "101Ru", "quadrupole_coupling_size_MHz": 110, "highest_NQR_line_MHz": 30.2}, "Al": {"Vzz_1e21_V_per_m2": -1.53, "asymmetry": 0.66, "Vzz_axis": "at 59° to its shortest bond (to La)", "isotope": "27Al", "quadrupole_coupling_size_MHz": 5.44, "highest_NQR_line_MHz": 1.52}}}, "ground_state": {"method": "r²SCAN", "program": "dft", "energy_above_hull_meV_per_atom": 68, "magnetic_order": "ferromagnetic", "kind_of_order_is_decided_in_this_method": false}, "notes_on_the_results": {"notes": ["By Löwdin's projections, Al's p orbital along the axis of Vzz holds 0.81 electrons, and the two across it 0.76 each on average. These counts move charge from anions to cations, so they compare only between sites with like neighbours, and to about 0.03 electron. In our tests an imbalance of under 0.2 electron followed the gradient poorly.", "At La1, La2 and Ru, a coarser mesh of k-points may change the gradient by up to a quarter, or by 0.04 × 10²¹ V/m² where it is small.", "The remaining notes are on the crystal's structure and ground state.", "The magnetic order is undecided, since the lowest states are too close to rank with confidence. DFT often gives a metal weak moments that the real one lacks, so this one's may not be real."]}, "run_times": {"this_property": ["r²SCAN single point with electric field gradients, 2 runs (12 atoms, spin-polarised): 74 s (270 k-points) and 3.1 min (588 k-points) on 16 vCPUs (AMD EPYC).", "r²SCAN single point (12 atoms, 270 k-points, spin-polarised): 1.9 min on 16 vCPUs (AMD EPYC).", "Together these used 1.7 vCPU-hours."]}}